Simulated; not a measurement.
{"formula": "TiF3", "space_group": "C2/c", "property": "shifts of the vibrations at Γ with pressure", "method": {"name": "harmonic modes at Γ, from force constants by displacements in r²SCAN+U, in cells with 2% less and more volume, with the shape and atoms relaxed, in the same magnetic order", "program": "The DFT code, with our own scripts for the modes and their slopes", "known_error": "We haven't tested a magnet's slopes against measurement, but in 14 insulators without moments, half of 62 measured slopes, all under 10 cm⁻¹ per GPa, were met within 0.4."}, "notes": ["A Grüneisen parameter is −d ln ν/d ln V, and a slope is that times the frequency over the bulk modulus, both at zero pressure and 0 K.", "In our tests, two codes' Grüneisen parameters differed by up to 0.15 for lines above 170 cm⁻¹, and mostly by up to 0.4 for those from 90 to 150, and none under 90 was compared. For a line near 90 cm⁻¹ that pressure softens fast, they were −5.9 and −4.4.", "Polar modes are taken at their transverse frequencies.", "The magnetic order lowers the symmetry, and so splits some lines. Their means are given.", "The cell's angles change too, so the axes' changes needn't add up to the volume's.", "Wavevectors q are in the reciprocal axes of the conventional cell.", "The remaining notes are on the crystal's structure and ground state.", "In our tests on five chlorides and bromides, the gap in r²SCAN with a U was up to 1.5 eV too narrow. We have tested no fluoride, whose gap may be several eV too narrow.", "r²SCAN+U can choose the wrong magnetic order, or give one to a crystal that really has none.", "A U can give moments to a compound with one d electron that really has none, as it does the metal SrVO₃, and VO₂, whose ions really pair.", "With a U, an order of the d orbitals can distort a crystal far more than it really does."], "caution": "Some of these results are doubtful; see the notes after them.", "structure": {"cell": {"a": 8.957, "b": 5.312, "c": 5.487, "beta": 122.1}, "sites": [["Ti", "4c", 0.25, 0.25, 0], ["F", "4e", 0, 0.6457, 0.25], ["F", "8f", 0.2007, 0.051, 0.2444]], "relaxed_in": "r²SCAN+U (U = 1.4 eV on Ti)", "starting_structure": "a measured one from the Crystallography Open Database"}, "values": {"highest_mode_slope_cm-1_per_GPa": -10.4, "highest_mode_gruneisen_parameter": -0.18, "least_gruneisen_parameter_of_modes_from_50_cm-1": null, "modes": [{"frequency_cm-1": 75, "symmetry": "Bg", "allowed_in": "Raman", "gruneisen_parameter": null, "slope_cm-1_per_GPa": null, "kinetic_energy_and_motion": "F 100%"}, {"frequency_cm-1": 92, "symmetry": "Ag", "allowed_in": "Raman", "gruneisen_parameter": 5.0, "slope_cm-1_per_GPa": 42.4, "kinetic_energy_and_motion": "F 100%"}, {"frequency_cm-1": 158, "symmetry": "Bu", "allowed_in": "infrared", "gruneisen_parameter": -0.3, "slope_cm-1_per_GPa": -4.7, "kinetic_energy_and_motion": "F 96%"}, {"frequency_cm-1": 162, "symmetry": "Au", "allowed_in": "infrared", "gruneisen_parameter": -0.2, "slope_cm-1_per_GPa": -2.8, "kinetic_energy_and_motion": "F 94%"}, {"frequency_cm-1": 173, "symmetry": "Bg", "allowed_in": "Raman", "gruneisen_parameter": null, "slope_cm-1_per_GPa": null, "kinetic_energy_and_motion": "F 100%"}, {"frequency_cm-1": 179, "symmetry": "Ag", "allowed_in": "Raman", "gruneisen_parameter": 4.39, "slope_cm-1_per_GPa": 72.6, "kinetic_energy_and_motion": "F 100%"}, {"frequency_cm-1": 197, "symmetry": "Au", "allowed_in": "infrared", "gruneisen_parameter": 0.87, "slope_cm-1_per_GPa": 15.8, "kinetic_energy_and_motion": "F 91%"}, {"frequency_cm-1": 220, "symmetry": "Bu", "allowed_in": "infrared", "gruneisen_parameter": -0.08, "slope_cm-1_per_GPa": -1.6, "kinetic_energy_and_motion": "F 62%, Ti 38%"}, {"frequency_cm-1": 232, "symmetry": "Au", "allowed_in": "infrared", "gruneisen_parameter": 0.18, "slope_cm-1_per_GPa": 3.9, "kinetic_energy_and_motion": "F 58%, Ti 42%"}, {"frequency_cm-1": 247, "symmetry": "Bu", "allowed_in": "infrared", "gruneisen_parameter": -0.03, "slope_cm-1_per_GPa": -0.6, "kinetic_energy_and_motion": "F 64%, Ti 36%"}, {"frequency_cm-1": 249, "symmetry": "Bg", "allowed_in": "Raman", "gruneisen_parameter": 0.78, "slope_cm-1_per_GPa": 18.0, "kinetic_energy_and_motion": "F 100%"}, {"frequency_cm-1": 263, "symmetry": "Ag", "allowed_in": "Raman", "gruneisen_parameter": 1.53, "slope_cm-1_per_GPa": 37.2, "kinetic_energy_and_motion": "F 100%"}, {"frequency_cm-1": 314, "symmetry": "Bg", "allowed_in": "Raman", "gruneisen_parameter": null, "slope_cm-1_per_GPa": null, "kinetic_energy_and_motion": "F 100%; stretches Ti–F"}, {"frequency_cm-1": 396, "symmetry": "Au", "allowed_in": "infrared", "gruneisen_parameter": 0.31, "slope_cm-1_per_GPa": 11.2, "kinetic_energy_and_motion": "Ti 84%, F 16%; stretches Ti–F"}, {"frequency_cm-1": 398, "symmetry": "Bu", "allowed_in": "infrared", "gruneisen_parameter": 0.29, "slope_cm-1_per_GPa": 10.8, "kinetic_energy_and_motion": "Ti 83%, F 17%; stretches Ti–F"}, {"frequency_cm-1": 408, "symmetry": "Ag", "allowed_in": "Raman", "gruneisen_parameter": -0.38, "slope_cm-1_per_GPa": -14.2, "kinetic_energy_and_motion": "F 100%; stretches Ti–F"}, {"frequency_cm-1": 414, "symmetry": "Au", "allowed_in": "infrared", "gruneisen_parameter": 0.64, "slope_cm-1_per_GPa": 24.5, "kinetic_energy_and_motion": "Ti 84%, F 16%; stretches Ti–F"}, {"frequency_cm-1": 479, "symmetry": "Bu", "allowed_in": "infrared", "gruneisen_parameter": -0.21, "slope_cm-1_per_GPa": -9.2, "kinetic_energy_and_motion": "F 79%, Ti 21%; stretches Ti–F"}, {"frequency_cm-1": 498, "symmetry": "Au", "allowed_in": "infrared", "gruneisen_parameter": -0.04, "slope_cm-1_per_GPa": -1.8, "kinetic_energy_and_motion": "F 72%, Ti 28%; stretches Ti–F"}, {"frequency_cm-1": 500, "symmetry": "Bu", "allowed_in": "infrared", "gruneisen_parameter": -0.01, "slope_cm-1_per_GPa": -0.7, "kinetic_energy_and_motion": "F 73%, Ti 27%; stretches Ti–F"}, {"frequency_cm-1": 615, "symmetry": "Bg", "allowed_in": "Raman", "gruneisen_parameter": -0.18, "slope_cm-1_per_GPa": -10.4, "kinetic_energy_and_motion": "F 100%; stretches Ti–F"}], "bulk_modulus_GPa": 11, "percent_change_of_axes_for_1_percent_of_volume": {"a": 0.65, "b": 0.49, "c": 0.11}}, "ground_state": {"method": "r²SCAN+U", "program": "dft", "energy_above_hull_meV_per_atom": 0, "magnetic_order": "ferromagnetic"}, "notes_on_the_results": {"notes": ["Those differ slightly, which adds to the error of any difference between the runs, and can by itself fail a check.", "The lines at 75, 173 and 314 cm⁻¹ move too unevenly on the two sides to have a single slope. Squeezing and stretching give Grüneisen parameters of 8.21 and 1.91 at 75 cm⁻¹; 4.48 and 2.05 at 173 cm⁻¹; −0.89 and −1.83 at 314 cm⁻¹. Any other figure for such a line is the mean of the two sides', and counts as no value.", "Its harmonic spectrum, by frozen waves, has a mode of 86i cm⁻¹ at q = (0, 1/2, 0), so the crystal may distort at 0 K, and all of this is for the undistorted structure.", "The remaining notes are on the crystal's structure and ground state.", "The crystal's relaxation began in space group R-3c with 8 atoms in the primitive cell, and didn't keep that symmetry."]}, "run_times": {"this_property": ["r²SCAN+U relaxation in a fixed cell, 11 runs (8 atoms, 7×7×7 k-mesh, spin-polarised): from 18 s (1 step) to 78 s (7 steps) on 16 vCPUs (AMD EPYC), summing to 8.7 min.", "r²SCAN+U finite-difference Γ-point phonons with their ground state, 2 runs (8 atoms, 6×6×6 k-mesh, spin-polarised): 11 to 12 min each on 16 vCPUs (AMD EPYC).", "r²SCAN+U finite-difference Γ-point phonons with their ground state (8 atoms, 6×6×6 k-mesh, spin-polarised): 5.2 min on 16 vCPUs (AMD EPYC).", "Together these used 9.8 vCPU-hours."]}}